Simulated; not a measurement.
{"formula": "MgHf5", "space_group": "P-62m", "property": "plasma frequency and Fermi velocity", "method": {"name": "r²SCAN", "program": "The DFT code and BoltzTraP2 26.3.1", "known_error": "In our tests on 28 metals, its plasma frequencies missed the measured ones by 13% in the median and were mostly too high, most of all in the magnets Fe and FeSn, at 1.7 and 2.6 times the measured."}, "notes": ["BoltzTraP2 interpolated the bands from 2052 irreducible k-points. The sums over the Fermi surface are at 300 K, without spin–orbit coupling. The plasma frequency is Drude's, unscreened. All electrons are taken to have one mean free path λ, which isn't calculated. Correlations that make electrons heavier are left out."], "values": {"plasma_frequency_eV": 2.4, "rms_fermi_velocity_1e5_m_per_s": 2.76, "resistivity_times_mean_free_path_1e-16_ohm_m2": 25.3, "lowest_plasma_frequency_eV": 2.08, "highest_plasma_frequency_eV": 2.92, "resistivity_times_mean_free_path_along_best_axis_1e-16_ohm_m2": 17.8, "resistivity_times_mean_free_path_along_worst_axis_1e-16_ohm_m2": 32.1}, "structure": {"cell": {"a": 5.491, "c": 5.074}, "sites": [["Mg", "1a", 0, 0, 0], ["Hf", "2c", "1/3", "2/3", 0], ["Hf", "3g", 0.3293, 0, 0.5]], "relaxed_in": "r²SCAN", "starting_structure": "a calculated one from the Open Quantum Materials Database"}, "ground_state": {"method": "r²SCAN", "program": "dft", "energy_above_hull_meV_per_atom": 71, "magnetic_order": "none"}, "notes_on_the_results": {"notes": ["The plasma frequency is 2.08 eV in the ab plane and 2.92 along c, with a root mean square of 2.40. On their own k-mesh, these sums have 0.64 states per eV and atom at the Fermi level.", "The resistivity times λ is 32.1 × 10⁻¹⁶ Ω m² in the ab plane and 17.8 along c, with a harmonic mean of 25.3."]}, "run_times": {"this_property": ["r²SCAN single point with band energies, 2 runs (6 atoms, 392 k-points): 18 s (bands at 60 k-points) and 22 s (bands at 133 k-points) on 4 vCPUs.", "r²SCAN single point with band energies, 7 runs (6 atoms, 392 k-points): from 11 s to 45 s (both of those: bands at 320 k-points) on 16 vCPUs, summing to 3.2 min.", "BoltzTraP2, band interpolation and Boltzmann transport, 5 runs (6 atoms, 8 bands): from 3 s (60 irreducible k-points) to 36 s (2,052 irreducible k-points) on 4 vCPUs (Intel Xeon), summing to 54 s.", "Together these used 57 vCPU-minutes."]}}